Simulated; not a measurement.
{"formula": "C14H10MnN6Ni", "space_group": "C2/m", "property": "refractive index and optical absorption", "method": {"name": "r²SCAN+rVV10 by independent particles, moved to HSE06's gap, without excitons, local fields, phonons or spin–orbit coupling", "program": "dft", "known_error": "We have no test on magnets, and in our tests on 54 other crystals with direct gaps over 1.2 eV, it missed the refractive index measured below the gap by 3% on average."}, "notes": ["In a magnet one shift for all transitions is crude, and those within an ion's own shell, which colour many such crystals, are missing. Local fields would lower the index and the absorption most for light polarised perpendicular to its layers. In our tests on four layered semiconductors, that index less the one within the layers was 0.2 to 0.6 too high, so a large birefringence may be half the real one, and a small one many times too small or of the wrong sign.", "The onsets share the error of HSE06's gap. In our tests on 44 magnetic insulators of 3d metals, HSE06 missed the measured gap, mostly an edge of absorption, by 0.7 eV on average, and was usually too wide.", "The remaining notes are on the crystal's structure and ground state.", "Without a U, the gap in r²SCAN+rVV10 of a compound with moments on an open d shell can be several times too narrow.", "r²SCAN+rVV10 can choose the wrong magnetic order, or give one to a crystal that really has none."], "structure": {"cell": {"a": 15.488, "b": 7.238, "c": 6.935, "beta": 107.54}, "sites": [["Mn", "2a", 0, 0, 0], ["Ni", "2d", 0, 0.5, 0.5], ["C", "4i", 0.1553, 0, 0.7805], ["C", "4i", 0.2077, 0, 0.1279], ["C", "4i", 0.2427, 0, 0.7666], ["C", "4i", 0.2969, 0, 0.127], ["C", "4i", 0.3153, 0, 0.9433], ["C", "8j", 0.0277, 0.322, 0.341], ["N", "4i", 0.1379, 0, 0.9584], ["N", "8j", 0.0424, 0.21, 0.235], ["H", "4i", 0.097, 0, 0.6461], ["H", "4i", 0.1902, 0, 0.2679], ["H", "4i", 0.2539, 0, 0.6197], ["H", "4i", 0.3512, 0, 0.2694], ["H", "4i", 0.3844, 0, 0.9376]], "relaxed_in": "r²SCAN+rVV10", "starting_structure": "a measured one from the Crystallography Open Database"}, "values": {"refractive_index_at_long_wavelengths": 1.74, "electronic_permittivity": 3.02, "refractive_index_at_589_nm": 1.78, "refractive_index_at_589_nm_by_polarisation": {"along b": 1.7, "nearly perpendicular to the bc plane": 1.73, "at 8° from c": 1.89}, "birefringence_at_long_wavelengths": 0.179, "birefringence_at_589_nm": 0.189, "abbe_number": 23, "onset_of_direct_absorption_at_1_per_μm_eV": 3.49, "onset_above_band_gap_eV": 0.0, "onset_of_direct_absorption_at_10_per_μm_eV": 4.45, "direct_absorption_at_589_nm_per_μm": 0, "efficiency_of_an_ideal_solar_cell_0.5_μm_thick_by_direct_absorption_percent": 1.3}, "ground_state": {"method": "r²SCAN+rVV10", "program": "dft", "energy_above_hull_meV_per_atom": 228, "magnetic_order": "antiferromagnetic"}, "notes_on_the_results": {"notes": ["Every transition is moved up by 1.62 eV, which makes the least direct gap 3.49 eV, as in HSE06. That is also its band gap.", "The transition across r²SCAN+rVV10's least direct gap is weak: its Kane energy 2|p|²/m is 0.16 eV, as a mean over polarisations. The first transition at that point whose mean Kane energy is 1 eV or more lies 2.39 eV higher.", "The polarisations' onsets lie close together: their spread, from where one reaches 1 per μm to where all do, is 0.04 eV.", "Up to 10 eV, the mean ε₂, smoothed, has 6 peaks, of which the lowest in energy and the most prominent are 0.66 at 4.0 eV, 6.5 at 7.2 eV, 3.0 at 8.2 eV and 2.8 at 9.3 eV.", "The remaining notes are on the crystal's structure and ground state.", "Its volume ends 7% smaller than in the measured structure from which it began. The calculation leaves out thermal and zero-point expansion."]}, "run_times": {"this_property": ["HSE06 single point with band energies (64 atoms, 12 k-points, bands at 6 k-points, spin-polarised): 96 s on 32 vCPUs (AMD EPYC).", "r²SCAN+rVV10 single point with independent-particle optics, 2 runs (64 atoms, 60 k-points, spin-polarised): 95 s (1 k-point for the optics, 106 empty bands) and 43 min (189 empty bands) on 16 vCPUs (AMD EPYC).", "Together these used 13 vCPU-hours."]}}